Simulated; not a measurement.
{"formula": "Ca3SbBO3", "space_group": "P6_3/mmc", "property": "point defect", "of": {"defect": "Si on B's site"}, "method": {"name": "DD-RSH-CAM supercell at one k-point, with the atoms held where r²SCAN left them after a search in PBEsol, and corrected for its size", "program": "VASP 6.6.1, with our DFT code for the band gap and the permittivities, and pydefect 0.10.1 for the correction", "known_error": "Seventeen donors' levels were 0.19 eV from measured ones on average, but the six deeper than 0.1 eV were 0.4 off and the worst 1.7."}, "notes": ["Charges from +1 to −1 were calculated, in a supercell of 64 atoms whose images lie 10.3 Å apart. There, at one mean-value k-point, away from Γ, VASP relaxed eight defect structures with PBEsol, and then, with r²SCAN, the best at each charge that the defect held. A relaxation stops, often at its first step in the second functional, once it is predicted to gain under 4 meV more in the first or 8 meV in the second, and that gain is counted. One that runs out of steps may have up to 50 meV left. The size correction (after Kumagai and Oba) uses a static permittivity of 10.0 to 13.8 by axis.", "Only the nearest neighbours are listed, so longer bonds may be left out.", "In our tests on nine oxides of Zn, Cd or main-group metals, DD-RSH-CAM's gap was always wider than the measured one, by 0.7 eV on average. So this gap may be too wide, and levels may lie nearer one edge or both than is given.", "The remaining notes are on the crystal's structure and ground state.", "The gap in r²SCAN is typically 20 to 30% too narrow, by our tests.", "With spin–orbit coupling a gap in r²SCAN is usually too narrow, so it needn't be nearer the real one than the gap without."], "caution": "Some of these results are doubtful; see the notes after them.", "structure": {"cell": {"a": 5.132, "c": 12.781}, "sites": [["Ca", "2b", 0, 0, 0.25], ["Ca", "4f", "1/3", "2/3", 0.6135], ["Sb", "2a", 0, 0, 0], ["B", "2c", "1/3", "2/3", 0.25], ["O", "6h", 0.4879, 0.9758, 0.25]], "relaxed_in": "r²SCAN", "starting_structure": "a calculated one, made by putting other elements into a structure from the Materials Project or the Crystallography Open Database and relaxing it with the learned potential PET-OMat"}, "values": {"host_band_gap_eV": 3.44, "stable_charges": [1, 0, -1], "transition_levels": [{"charges": "+1/0", "above_valence_band_eV": 1.48, "below_conduction_band_eV": 1.97}, {"charges": "0/-1", "above_valence_band_eV": 2.16, "below_conduction_band_eV": 1.28}]}, "ground_state": {"method": "r²SCAN", "program": "our DFT code", "energy_above_hull_meV_per_atom": 0, "magnetic_order": "none"}, "notes_on_the_results": {"notes": ["VASP then ran DD-RSH-CAM on three of the defect's structures and on the perfect cell, with the atoms held. Those are the states that were stable in r²SCAN or might become so, and the hybrid hasn't tested any other charge. The valence-band top is the perfect cell's highest level, moved by r²SCAN's step from its k-point to the true top, and the gap of 3.4 eV is DD-RSH-CAM's by our DFT code. These values leave out spin–orbit coupling, which narrows the ground state's gap by 0.16 eV. DD-RSH-CAM's share of exact exchange falls from 100% at short range to 20% at long range, which is the inverse of the crystal's electronic permittivity, and is half way between at 0.4 Å.", "As the Fermi level rises through the gap, the defect's charge goes from +1 to 0, then −1. (+1/0) lies 1.48 eV above the valence-band top and 1.97 eV below the conduction-band bottom. (0/−1) lies 2.16 eV above the valence-band top and 1.28 eV below the conduction-band bottom.", "Counting from the valence-band top, the study from r²SCAN's energies, in HSE06's gap of 2.9 eV, has (+1/0) at 0.77 eV; (0/−1) at 1.52 eV. That puts (+1/0) 2.12 eV and (0/−1) 1.37 eV below HSE06's conduction-band bottom.", "At a charge of +1, it has 3 O at 1.55 Å, where B had 3 O at 1.37 Å. At a charge of 0, with one unpaired electron and 42% of the atoms' spin on one Si, it has 3 O at 1.62 Å, where B had 3 O at 1.37 Å, and lies 0.6 Å off the site. At a charge of −1, it has 3 O at 1.67 Å, where B had 3 O at 1.37 Å, and lies 0.8 Å off the site.", "At a charge of −1, DD-RSH-CAM leaves a force of 0.9 eV/Å, net of any in the perfect cell, on an atom, so that state might gain up to some tenths of an eV by relaxing."]}, "run_times": {"this_property": ["Our DFT code, r²SCAN DFPT permittivity and Born charges with their ground state (16 atoms, 81 k-points, further k-points of its own for the field's response): 25 s on 16 vCPUs (AMD EPYC).", "Our DFT code, RPA@r²SCAN dielectric matrix at one q-point with its ground state (16 atoms, 4 k-points, 1,216 empty bands, 150 eV screening cutoff): 32 s on 16 vCPUs (Intel Xeon).", "Our DFT code, DD-RSH-CAM single point (16 atoms, 50 k-points): 65 s on 16 vCPUs (Intel Xeon).", "Our DFT code, DD-RSH-CAM's screened stand-in single point with band energies (16 atoms, 50 k-points, bands at 1 k-point): 71 s on 16 vCPUs (Intel Xeon).", "Our DFT code, r²SCAN single point (16 atoms, 50 k-points): 10 s on 4 vCPUs (Intel Xeon).", "Our DFT code, HSE06 single point with band energies (16 atoms, 50 k-points, bands at 1 k-point): 49 s on 16 vCPUs (Intel Xeon).", "Our DFT code, r²SCAN single point with band energies (16 atoms, 108 k-points, bands at 4 k-points): 16 s on 4 vCPUs (Intel Xeon).", "Our DFT code, r²SCAN DFPT Γ-point phonons, permittivity and Born charges with their ground state (16 atoms, 81 k-points, further k-points of its own for the field's response): 46 s on 16 vCPUs (AMD EPYC).", "pydefect, finite-size charge corrections, 9 runs: 2 to 4 s each on 4 vCPUs (Intel Xeon), summing to 26 s.", "Its runs, timed or not, include those on the perfect crystal, and the semilocal search for the defect's structures."]}}